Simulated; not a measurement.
{"formula": "Ta4Nb3Fe", "space_group": "P4/mmm", "property": "Bader charges", "method": {"name": "r²SCAN, with Bader's analysis of the density", "program": "our DFT code", "known_error": "In our tests on over 100 crystals, our DFT code's and VASP's mean charges of an element differed by 0.01 e in the median, and by about 0.3 e at most, in perchlorates, where our DFT code's match a calculation with all the electrons."}, "notes": ["Sites are numbered by element in the order of the structure's list, and are given only where an element's atoms differ by 0.05 e or more.", "A Bader charge is not an oxidation state: in a salt it's usually smaller, and in an alloy it also counts how the atoms share the space.", "Our own script averages the atoms' charges, and gives any maximum of the density on a bond between two like atoms of a non-metal or metalloid to those atoms.", "Electrons between the atoms, as in an electride, count as an atom's unless the density has a maximum there.", "The values leave out spin–orbit coupling.", "The remaining notes are on the crystal's structure and ground state.", "r²SCAN puts the magnetic metals Cr, Fe and Co too low in energy beside many of their compounds, so one that has been made can seem unstable, most of all where that element is among its competing phases.", "r²SCAN can give a metal moments that are too large, or that the real one lacks, and can choose the wrong order."], "caution": "The crystal's structure or ground state is in some doubt; see the notes after the results.", "values": {"mean_charges_e": {"Ta": 0.11, "Nb": 0.1, "Fe": -0.76}, "charges_of_unlike_sites_e": {"Ta1": -0.09, "Ta2": 0.31}, "mean_basin_volumes_Å3": {"Ta": 17.9, "Nb": 16.8, "Fe": 15.2}}, "structure": {"cell": {"a": 3.242, "c": 13.051}, "sites": [["Ta", "2g", 0, 0, 0.1307], ["Ta", "2g", 0, 0, 0.3864], ["Nb", "1c", 0.5, 0.5, 0], ["Nb", "2h", 0.5, 0.5, 0.2568], ["Fe", "1d", 0.5, 0.5, 0.5]], "relaxed_in": "r²SCAN", "starting_structure": "a calculated one from the Alexandria database"}, "ground_state": {"method": "r²SCAN", "program": "our DFT code", "energy_above_hull_meV_per_atom": 41, "magnetic_order": "ferromagnetic", "kind_of_order_is_decided_in_this_method": false}, "notes_on_the_results": {"notes": ["The remaining notes are on the crystal's structure and ground state.", "The magnetic order is undecided, since the lowest states are too close to rank with confidence."]}, "run_times": {"this_property": ["Our DFT code, r²SCAN single point with Bader charges (8 atoms, 676 k-points, spin-polarised): 2.5 min on 4 vCPUs (AMD EPYC)."]}}